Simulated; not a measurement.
{"formula": "LaAgSn2", "space_group": "Cmcm", "property": "Mössbauer parameters", "of": {"nucleus": "119Sn"}, "method": {"name": "r²SCAN", "program": "dft", "known_error": "In our tests its isomer shifts missed 27 measured ones by 0.12 mm/s on average, and its splittings were typically a quarter off, and too large for tin(II)."}, "notes": ["The parameters are for atoms at rest. Velocities are for the γ ray of 23.87 keV. The splitting has the sign of eQVzz, for the excited level's tabulated quadrupole moment Q of −132 mb (Stone, IAEA, INDC(NDS)-0833, 2021). A site's number counts its element's sites in the structure's order.", "The isomer shift is against CaSnO₃ or SnO₂, from the density at the nucleus by a straight line that is fitted to the measured shifts of 27 sites. How well it ranks similar crystals hasn't been tested.", "Spin–orbit coupling is left out, which can move the gradients at and beside Sn. In our tests it moved some heavy elements' by next to nothing, and Bi's in Bi₂Se₃ by over half."], "values": {"sites": {"Sn1": {"isomer_shift_mm_per_s": 1.85, "quadrupole_splitting_mm_per_s": -1.17, "Vzz_1e21_V_per_m2": 14.0, "asymmetry": 0.13, "Vzz_axis": "along c"}, "Sn2": {"isomer_shift_mm_per_s": 2.11, "quadrupole_splitting_mm_per_s": 1.47, "Vzz_1e21_V_per_m2": -17.5, "asymmetry": 0.32, "Vzz_axis": "along b"}}, "mean_isomer_shift_mm_per_s": 1.98}, "structure": {"cell": {"a": 4.532, "b": 19.639, "c": 4.802}, "sites": [["La", "4c", 0, 0.1025, 0.25], ["Ag", "4c", 0, 0.3292, 0.25], ["Sn", "4c", 0, 0.4635, 0.25], ["Sn", "4c", 0, 0.7467, 0.25]], "relaxed_in": "r²SCAN", "starting_structure": "a calculated one from the Alexandria database"}, "ground_state": {"method": "r²SCAN", "program": "dft", "energy_above_hull_meV_per_atom": 51, "magnetic_order": "none"}, "notes_on_the_results": {"notes": ["By Löwdin's projections, Sn1's valence shell holds 1.36 s and 2.99 p electrons, of which the p orbital along the axis of Vzz holds 0.83 electrons, and the two across it 1.08 each on average; Sn2's valence shell holds 1.54 s and 2.96 p electrons, of which the p orbital along the axis of Vzz holds 1.18 electrons, and the two across it 0.89 each on average. These counts move charge from anions to cations, so they compare only between sites with like neighbours, and to about 0.03 electron. In our tests such counts followed large changes of a gradient, but not always those of about 10%. In a few test crystals an s electron was worth about +3.6 mm/s of shift, and a p electron −0.4."]}, "run_times": {"this_property": ["r²SCAN single point with electric field gradients, 2 runs (8 atoms): 16 s (1,080 k-points) and 29 s (1,944 k-points) on 16 vCPUs (Intel Xeon).", "r²SCAN single point (8 atoms, 450 k-points): 51 s on 4 vCPUs (Intel Xeon).", "Together these used 15 vCPU-minutes."]}}